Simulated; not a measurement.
{"property": "hyperfine couplings of a paramagnetic defect, as ESR and ENDOR would see them", "host": "α-quartz SiO₂", "formula": "SiO2", "defect": "a vacancy of O next to a vacancy of O", "symbol": "v_O–v_O", "charge": -1, "spin_S": "1/2", "method": "Every coupling is calculated by DFT, and not measured, in the plane-wave PAW program VASP 6.6.1 (a patched build), with the tensors as in Szász, Hornos, Marsman and Gali (Phys. Rev. B 88, 075202). Each is under its method's name: the screened hybrid HSE06; DD-PBE0, an unscreened hybrid with a share of 1/ε∞ = 0.417 of exact exchange (with ε∞ from r²SCAN in our DFT code); the meta-GGA r²SCAN; or the GGA PBEsol. With less exact exchange a trapped carrier tends to spread further. The cell has 144 sites, on r²SCAN's lattice from our DFT code, with the Γ point alone, a cutoff of 400 eV and the PAW files O and Si_GW. The starting structure and the spin came from an earlier search over sites, shapes and spins, in r²SCAN and HSE06 in our DFT code. HSE06 relaxed it at that spin, aiming at forces under 0.05 eV/Å. Each method was then made self-consistent at that one structure and spin, from HSE06's orbitals. The contact term includes VASP's perturbative term for the core's polarisation at O, which VASP finds with a GGA's potential in every method. It leaves out the frozen core's polarisation at Si. The calculation is scalar-relativistic, with no spin–orbit coupling, and so has no g shift and no orbital term. It has no vibrations either. Nuclear spins, moments and abundances are from EasySpin's table, after Stone (IAEA INDC(NDS)-0658 and 0650).", "lab_check": "For nuclei other than transition-metal guests' own, the method passed its check against 73 measured couplings of 45 centres: HSE06's median error in a coupling's size was 7%, with 65 within 30%. DD-PBE0's was 7%, r²SCAN's 10% and PBEsol's 19%. HSE06's median error in 16 measured quadrupole couplings' sizes was 8%, and 58 of 71 centres had the point group of their source's model. Signs weren't checked, and many of the measured values were read from abstracts or from others' tables. Another 8 measured centres have no finished calculation.", "known_error": "In tests in HSE06 on a few centres, the largest coupling of the atom with the most spin changed by up to 7% in a cell twice as large (5 centres, in SiC, AlN, Si₃N₄ and HfO₂), by up to 3% with a higher cutoff and finer grids (9 centres), and by under 1% when relaxed further (10). In the first two of those tests, weaker couplings changed by up to 11% and 6%. All of those were at the Γ point. For five more centres in smaller cells of InGaZnO₄, In₂O₃ and ZnO, three of them at a mean-value point, the higher cutoff and finer grids changed none by over 4%. In narrower gaps the spin reaches further, and the errors are larger: for Se⁺ in Si, in PBEsol, 512 sites on a mesh changed the nearest Si's coupling by about 20%, and a weaker one by over a factor of two. Each PAW file was tested on a few small radicals or free ions, against all-electron X2C in PySCF in the same functional, with the coupling's operator by our own code. Each isotope below has VASP's error in a for the worst test with s-like spin, and for the worst with pure p or d spin, whose a comes from polarisation alone, where there was such a test. Those errors are percentages of the all-electron HSE06 value, and a positive one lies on the side away from zero. With p or d spin, much of r²SCAN's and PBEsol's difference from HSE06 in a is this error in the core's treatment, so b and the atoms' spins compare the functionals more fairly. The field gradients weren't tested in that way. Quadrupole couplings of B, Zn, Ga, Ge and In may be somewhat off. Searching 61 defects again, with three times the random moves, found a lower state at 7 of their 183 stable charges (4%).", "definitions": "Couplings are for H = S·A·I, with the state's whole spin S, and include the sign of the isotope's magnetic moment. The isotropic part a is the contact term. The axial part b is half of the dipolar principal value of largest size, so an axial tensor has a + 2b along its axis and a − b across it. At g = 2, 28.0 MHz splits a line by 1 mT. Vzz is the electric field gradient's principal value of largest size, and η is |Vxx − Vyy|/|Vzz|. In the methods other than HSE06, b and Vzz are from the principal values whose axes lie nearest to HSE06's. An atom's spin is the net spin, in electrons, of all the space that is nearer to it than to any other atom, so a vacancy's is shared among its neighbours. The parts by angular momentum are those within its PAW sphere, which misses much of a diffuse orbital and can take in some of a neighbour's. Places are in Å from the defect's middle. They and the axes are in the Cartesian frame of the primitive cell below. A small v is a vacancy.", "structure_in_HSE06": {"in_words": "A 2-fold site of O is empty. A 2-fold site of O is empty. The two empty sites are 2.64 Å apart. Of the host's other atoms, these have drawn together: Si–Si from 3.06 to 2.53 Å and Si–Si from 3.06 to 2.53 Å.", "atoms_as_element_x_y_z_spin": ["Si 0.36 1.79 -1.64 0.20", "Si 0.35 -1.80 1.66 0.20", "Si -0.33 0.00 0.01 0.34", "O -1.41 -0.98 -0.82 0.02", "O -1.43 0.97 0.83 0.02"]}, "spin_on_all_atoms_by_element": {"HSE06": {"O": 0.24, "Si": 0.76}, "DD-PBE0": {"O": 0.24, "Si": 0.76}, "r²SCAN": {"O": 0.25, "Si": 0.75}, "PBEsol": {"O": 0.27, "Si": 0.73}}, "isotopes": {"²⁹Si": {"I": "1/2", "γ/2π_MHz/T": -8.465, "natural_abundance_percent": 4.6832, "tests_on_radicals": {"with s-like spin": {"all_electron_a_in_HSE06_MHz": -416, "VASP's_error_percent": {"HSE06": 1, "r²SCAN": -5, "PBEsol": 2}}, "with pure p spin": {"all_electron_a_in_HSE06_MHz": -145, "VASP's_error_percent": {"HSE06": 3, "r²SCAN": -15, "PBEsol": 8}}, "VASP's_error_in_b_in_HSE06_percent": -1}}, "¹⁷O": {"I": "5/2", "γ/2π_MHz/T": -5.774, "Q_barn": -0.0256, "natural_abundance_percent": 0.038, "tests_on_radicals": {"with s-like spin": {"all_electron_a_in_HSE06_MHz": -275, "VASP's_error_percent": {"HSE06": 3, "r²SCAN": 15, "PBEsol": 6}}, "with pure p spin": {"all_electron_a_in_HSE06_MHz": -58.8, "VASP's_error_percent": {"HSE06": 5, "r²SCAN": 69, "PBEsol": 19}}, "VASP's_error_in_b_in_HSE06_percent": 2}}}, "about_the_shells": "No symmetry was imposed on the runs. The approximate point group has those of the crystal's operations that keep the nearby atoms within 0.07 Å (0.2 Å in a flexible network, if its bonds match), and the main spins and their couplings within 15%, in HSE06 or on a mesh if one was run. Spins and tensors are averaged over it, since the supercell and its k-point often have less symmetry than the defect. Where they split like nuclei by more than that, the group found is too low. A shell is the nuclei of one element that lie about as far from the defect's middle and whose principal values match within about 5% of the largest, by symmetry or by chance. Its values are their mean, and its place, neighbours and axis are those of one of them. Only the defect's own atoms, those with the most spin and the most strongly coupled are given, and none that lies nearly as close to the defect's image in the next cell. The values are for one frozen structure, whose spin can be gathered on fewer atoms than ESR finds. A real centre that hops or tunnels between like distortions shows their average, and one on another of the host's sites may differ.", "approximate_point_group": "C2", "shells": [{"nucleus": "²⁹Si", "count": 1, "role": "the one with the most spin in HSE06", "place_Å": "-0.33 0.00 0.01", "neighbours": "2 O at 1.68 Å and 2 Si at 2.53 Å", "spin_on_each_atom": {"HSE06": 0.335, "DD-PBE0": 0.339, "r²SCAN": 0.329, "PBEsol": 0.322}, "spin_in_its_sphere_in_HSE06": {"s": 0.066, "p": 0.068, "d": 0.011}, "isotropic_a_MHz": {"HSE06": -621, "DD-PBE0": -648, "r²SCAN": -587, "PBEsol": -565}, "axial_b_MHz": {"HSE06": -31.7, "DD-PBE0": -33.8, "r²SCAN": -31.5, "PBEsol": -27.0}, "principal_values_in_HSE06_MHz": [-684, -599, -579], "axis_of_b_in_HSE06": "1.00 0.00 0.00"}, {"nucleus": "²⁹Si", "count": 2, "place_Å": "0.36 1.79 -1.64", "from_the_nearest_atom_with_the_most_spin_Å": 2.53, "neighbours": "3 O at 1.66 to 1.68 Å and 1 Si at 2.53 Å", "spin_on_each_atom": {"HSE06": 0.204, "DD-PBE0": 0.207, "r²SCAN": 0.203, "PBEsol": 0.193}, "spin_in_its_sphere_in_HSE06": {"s": 0.056, "p": 0.046, "d": 0.006}, "isotropic_a_MHz": {"HSE06": -533, "DD-PBE0": -551, "r²SCAN": -512, "PBEsol": -483}, "axial_b_MHz": {"HSE06": -19.2, "DD-PBE0": -20.4, "r²SCAN": -19.6, "PBEsol": -16.2}, "principal_values_in_HSE06_MHz": [-572, -518, -510], "axis_of_b_in_HSE06": "0.73 0.66 -0.16"}, {"nucleus": "¹⁷O", "count": 2, "place_Å": "-0.50 2.48 -2.91", "from_the_nearest_atom_with_the_most_spin_Å": 3.83, "neighbours": "2 Si at 1.60 to 1.68 Å", "spin_on_each_atom": {"HSE06": 0.049, "DD-PBE0": 0.049, "r²SCAN": 0.051, "PBEsol": 0.05}, "spin_in_its_sphere_in_HSE06": {"s": 0.005, "p": 0.03}, "isotropic_a_MHz": {"HSE06": -47.4, "DD-PBE0": -46.7, "r²SCAN": -52.2, "PBEsol": -49.7}, "core's_part_of_a_in_HSE06_MHz": 4.74, "axial_b_MHz": {"HSE06": -7.07, "DD-PBE0": -7.17, "r²SCAN": -7.38, "PBEsol": -6.67}, "principal_values_in_HSE06_MHz": [-61.6, -40.9, -39.8], "axis_of_b_in_HSE06": "0.06 0.75 -0.66", "quadrupole_coupling_eQVzz/h_MHz": {"HSE06": -4.92, "DD-PBE0": -5.02, "r²SCAN": -4.67, "PBEsol": -4.66}, "η_in_HSE06": 0.31}, {"nucleus": "¹⁷O", "count": 2, "place_Å": "0.59 3.08 -0.62", "from_the_nearest_atom_with_the_most_spin_Å": 3.27, "neighbours": "2 Si at 1.59 to 1.66 Å", "spin_on_each_atom": {"HSE06": 0.009, "DD-PBE0": 0.008, "r²SCAN": 0.008, "PBEsol": 0.01}, "spin_in_its_sphere_in_HSE06": {"s": 0.002, "p": 0.002}, "isotropic_a_MHz": {"HSE06": -15.9, "DD-PBE0": -14.6, "r²SCAN": -15.3, "PBEsol": -18.5}, "core's_part_of_a_in_HSE06_MHz": 0.09, "axial_b_MHz": {"HSE06": -1.13, "DD-PBE0": -1.17, "r²SCAN": -1.18, "PBEsol": -1.05}, "principal_values_in_HSE06_MHz": [-18.1, -15.0, -14.5], "axis_of_b_in_HSE06": "0.72 0.46 0.52", "quadrupole_coupling_eQVzz/h_MHz": {"HSE06": -5.54, "DD-PBE0": -5.63, "r²SCAN": -5.3, "PBEsol": -5.27}, "η_in_HSE06": 0.12}, {"nucleus": "¹⁷O", "count": 2, "place_Å": "1.85 1.60 -2.37", "from_the_nearest_atom_with_the_most_spin_Å": 3.61, "neighbours": "2 Si at 1.61 to 1.67 Å", "spin_on_each_atom": {"HSE06": 0.005, "DD-PBE0": 0.005, "r²SCAN": 0.004, "PBEsol": 0.006}, "spin_in_its_sphere_in_HSE06": {"s": 0.001, "p": 0.003}, "isotropic_a_MHz": {"HSE06": -6.12, "DD-PBE0": -5.13, "r²SCAN": -3.98, "PBEsol": -7.82}, "core's_part_of_a_in_HSE06_MHz": 0.36, "axial_b_MHz": {"HSE06": -0.91, "DD-PBE0": -0.92, "r²SCAN": -0.9, "PBEsol": -0.86}, "principal_values_in_HSE06_MHz": [-7.93, -5.26, -5.17], "axis_of_b_in_HSE06": "0.98 0.15 0.12", "quadrupole_coupling_eQVzz/h_MHz": {"HSE06": -5.73, "DD-PBE0": -5.82, "r²SCAN": -5.51, "PBEsol": -5.45}, "η_in_HSE06": 0.13}, {"nucleus": "¹⁷O", "count": 2, "place_Å": "3.09 -1.16 -0.65", "from_the_nearest_atom_with_the_most_spin_Å": 3.67, "neighbours": "2 Si at 1.61 Å", "spin_on_each_atom": {"HSE06": 0.016, "DD-PBE0": 0.017, "r²SCAN": 0.016, "PBEsol": 0.016}, "spin_in_its_sphere_in_HSE06": {"s": 0.001, "p": 0.002}, "isotropic_a_MHz": {"HSE06": -6.08, "DD-PBE0": -6.31, "r²SCAN": -7.02, "PBEsol": -5.41}, "core's_part_of_a_in_HSE06_MHz": 0.31, "axial_b_MHz": {"HSE06": -0.68, "DD-PBE0": -0.69, "r²SCAN": -0.75, "PBEsol": -0.63}, "principal_values_in_HSE06_MHz": [-7.44, -5.44, -5.37], "axis_of_b_in_HSE06": "0.93 -0.33 -0.17", "quadrupole_coupling_eQVzz/h_MHz": {"HSE06": -5.58, "DD-PBE0": -5.67, "r²SCAN": -5.34, "PBEsol": -5.3}, "η_in_HSE06": 0.15}, {"nucleus": "¹⁷O", "count": 2, "place_Å": "-1.41 -0.98 -0.82", "from_the_nearest_atom_with_the_most_spin_Å": 1.68, "neighbours": "2 Si at 1.59 to 1.68 Å", "spin_on_each_atom": {"HSE06": 0.021, "DD-PBE0": 0.021, "r²SCAN": 0.022, "PBEsol": 0.022}, "spin_in_its_sphere_in_HSE06": {"p": 0.002}, "isotropic_a_MHz": {"HSE06": 4.86, "DD-PBE0": 5.49, "r²SCAN": 3.46, "PBEsol": 3.27}, "core's_part_of_a_in_HSE06_MHz": 0.52, "axial_b_MHz": {"HSE06": -1.05, "DD-PBE0": -1.06, "r²SCAN": -0.91, "PBEsol": -1.07}, "principal_values_in_HSE06_MHz": [6.06, 5.75, 2.76], "axis_of_b_in_HSE06": "0.97 -0.11 -0.21", "quadrupole_coupling_eQVzz/h_MHz": {"HSE06": -5.64, "DD-PBE0": -5.74, "r²SCAN": -5.38, "PBEsol": -5.34}, "η_in_HSE06": 0.14}, {"nucleus": "¹⁷O", "count": 2, "place_Å": "-2.41 3.64 -4.32", "from_the_nearest_atom_with_the_most_spin_Å": 6.03, "neighbours": "2 Si at 1.62 Å", "spin_on_each_atom": {"HSE06": 0.002, "DD-PBE0": 0.001, "r²SCAN": 0.002, "PBEsol": 0.002}, "isotropic_a_MHz": {"HSE06": -4.01, "DD-PBE0": -3.12, "r²SCAN": -4.9, "PBEsol": -6.84}, "core's_part_of_a_in_HSE06_MHz": -0.01, "axial_b_MHz": {"HSE06": -0.15, "DD-PBE0": -0.15, "r²SCAN": -0.16, "PBEsol": -0.15}, "principal_values_in_HSE06_MHz": [-4.31, -3.88, -3.84], "axis_of_b_in_HSE06": "0.76 -0.43 0.49", "quadrupole_coupling_eQVzz/h_MHz": {"HSE06": -5.56, "DD-PBE0": -5.65, "r²SCAN": -5.31, "PBEsol": -5.29}, "η_in_HSE06": 0.16}], "agreement_between_methods": {"about": "Each is against HSE06. The overlap is 1 − Σ|s − s′|/Σ(|s| + |s′|) over all atoms, and is 1 where their spins are the same. The counts and the mean are over the shells above that have a principal value of 5 MHz or more in HSE06, and the mean is of the changes' sizes, in the principal value whose axis lies nearest to that of HSE06's largest.", "DD-PBE0": {"overlap_of_the_atoms'_spins": 0.99, "shells_with_the_same_sign_of_a": "7 of 7", "same_strongest_shell": true, "mean_change_in_the_largest_principal_value_percent": 6}, "r²SCAN": {"overlap_of_the_atoms'_spins": 0.99, "shells_with_the_same_sign_of_a": "7 of 7", "same_strongest_shell": true, "mean_change_in_the_largest_principal_value_percent": 12}, "PBEsol": {"overlap_of_the_atoms'_spins": 0.96, "shells_with_the_same_sign_of_a": "7 of 7", "same_strongest_shell": true, "mean_change_in_the_largest_principal_value_percent": 13}}, "host_crystal": {"space_group": "P3_221", "primitive_cell_Å": ["4.9192 0.0000 0.0000", "-2.4596 4.2602 0.0000", "0.0000 0.0000 5.4160"], "supercell_matrix": [[-2, 1, 0], [-2, -3, 0], [2, 1, 2]], "nearest_image_Å": 13}, "run_times": ["a rough start in PBEsol or PBEsol+U, an HSE06 relaxation, and the couplings in HSE06 and then in the three other methods, in VASP (142 atoms): 3,583 s on 16 vCPUs (Intel Xeon)."]}